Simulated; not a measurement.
{"formula": "LiBaPuO5", "space_group": "C2/c", "property": "electric field gradients and quadrupole couplings", "method": {"name": "r²SCAN+U (U = 1 eV on Pu)", "program": "dft", "known_error": "In our tests on 74 crystals, none a known magnet or with a U, 83 quadrupole couplings lay typically 10% from the measured ones, but small ones can be far off, and in four salts with nearly degenerate d orbitals Fe's Mössbauer splittings were mostly 1.6 to 3 times too large."}, "notes": ["The gradients are for atoms at rest. Vzz is the tensor's principal value of largest size. A coupling is the size of eQVzz/h, for the isotope's tabulated quadrupole moment Q (Stone, IAEA, INDC(NDS)-0833, 2021). A site's number counts its element's sites in the structure's order.", "Spin–orbit coupling is left out, which can move the gradients at and beside Pu. In our tests it moved some heavy elements' by next to nothing, and Bi's in Bi₂Se₃ by over half.", "The gradients are those of the magnetic state, whose order, uneven filling of the orbitals or slight distortion can give a site a gradient or an asymmetry that the structure's symmetry forbids. Where it makes a site's atoms differ, the largest is given. An NQR line leaves out the hyperfine field of that order, which would split it.", "The remaining notes are on the crystal's structure and ground state.", "With spin–orbit coupling a gap in r²SCAN+U is usually too narrow, so it needn't be nearer the real one than the gap without.", "r²SCAN+U can choose the wrong magnetic order, or give one to a crystal that really has none."], "caution": "The crystal's structure or ground state is in some doubt; see the notes after the results.", "values": {"sites": {"Li": {"Vzz_1e21_V_per_m2": 0.074, "asymmetry": 0.77, "Vzz_axis": "at 75° to its shortest bond (to O)", "isotope": "7Li", "quadrupole_coupling_size_MHz": 0.071, "highest_NQR_line_MHz": 0.039}, "Ba": {"Vzz_1e21_V_per_m2": 20.6, "asymmetry": 0.18, "isotope": "137Ba", "quadrupole_coupling_size_MHz": 117, "highest_NQR_line_MHz": 59.0}, "Pu": {"Vzz_1e21_V_per_m2": null}, "O1": {"Vzz_1e21_V_per_m2": 5.22, "asymmetry": 0.4, "isotope": "17O", "quadrupole_coupling_size_MHz": 3.23, "highest_NQR_line_MHz": 0.941}, "O2": {"Vzz_1e21_V_per_m2": 5.46, "asymmetry": 0.49, "isotope": "17O", "quadrupole_coupling_size_MHz": 3.38, "highest_NQR_line_MHz": 0.973}, "O3": {"Vzz_1e21_V_per_m2": 5.76, "asymmetry": 0.26, "isotope": "17O", "quadrupole_coupling_size_MHz": 3.57, "highest_NQR_line_MHz": 1.06}}}, "structure": {"cell": {"a": 7.125, "b": 9.687, "c": 8.046, "beta": 113.52}, "sites": [["Li", "4e", 0, 0.3031, 0.25], ["Ba", "4e", 0, 0.6681, 0.25], ["Pu", "4a", 0, 0, 0], ["O", "4e", 0, 0.9346, 0.25], ["O", "8f", 0.0864, 0.1882, 0.0864], ["O", "8f", 0.2184, 0.4442, 0.4137]], "relaxed_in": "r²SCAN+U (U = 1 eV on Pu)", "starting_structure": "a calculated one from the Alexandria database"}, "ground_state": {"method": "r²SCAN+U", "program": "dft", "energy_above_hull_meV_per_atom": 46, "magnetic_order": "antiferromagnetic"}, "notes_on_the_results": {"notes": ["In 10²¹ V/m², Vzz comes out as −51.8 (asymmetry 0.42) at Pu. That isn't given as a value, since the f shell may be partly filled, and this calculation can't be relied on for which of its orbitals are filled.", "The remaining notes are on the crystal's structure and ground state.", "The ground state's moments on plutonium are the spins alone, without the orbital moments that spin–orbit coupling brings. The real moments on plutonium, and their order, may be quite different, or they may vanish.", "The electrons with a U may settle in several states, and this is the lowest that a search found in this cell."]}, "run_times": {"this_property": ["r²SCAN+U single point with electric field gradients (16 atoms, 180 k-points, spin-polarised): 83 s on 16 vCPUs (Intel Xeon)."]}}